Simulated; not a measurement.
{"formula": "Au4Si", "space_group": "Im-3m", "property": "orbital make-up of the electronic states", "method": {"name": "r²SCAN, with Löwdin's projections of the states", "program": "our DFT code", "known_error": "In our tests on 61 crystals, our DFT code and VASP agreed within 0.05 eV on a centre and 1 point on a share nine times in ten, but another choice of orbitals often changes a share by 10 to 60% of itself, and typically moves a centre by 0.1 eV, or by 0.3 for an early metal's d and 0.7 for a metal's p."}, "notes": ["Our DFT code projects the states on free atoms' orbitals, made orthogonal by Löwdin's method, and our own script averages over energy, so counts and shares are approximate.", "A shell's centre is the mean energy of the middle 80% of its filled states, over all its element's atoms, and its marks are the means around their 10% and 90% points. Its count includes its share of the bonds, so a formally empty shell has one too.", "Energies are from the Fermi level, and states are counted down to −12 eV, or −17 for Si 3p. A shell may have gaps between its marks, so its centre is a mean and needn't be a level. Weight in a distant band can pull a mark far out, and the centre too.", "Densities of states are of both spins, and are converged to about 5%, except beside narrow peaks and in dips. Those at the Fermi level are averaged over about 0.1 eV, so beside a steep edge they take in its tail.", "The rest of the states lies in shells that aren't named, such as most elements' outer s, or in no orbital, as between the atoms. Most metals' empty p shells aren't projected on, so their neighbours' counts and shares take in part of that weight.", "These states are calculated without spin–orbit coupling, which would split Au 5d."], "caution": "Some of these results are doubtful; see the notes after them.", "structure": {"cell": {"a": 5.784}, "sites": [["Au", "8c", 0.25, 0.25, 0.25], ["Si", "2a", 0, 0, 0]], "relaxed_in": "r²SCAN", "starting_structure": "a calculated one from the Open Quantum Materials Database"}, "values": {"filled_shells": {"Au 5d": {"electrons_per_atom": 9.7, "centre_eV": -4.26, "lower_mark_eV": -6.1, "upper_mark_eV": -2.6}, "Si 3p": {"electrons_per_atom": 3.4, "centre_eV": -4.24, "lower_mark_eV": -7.4, "upper_mark_eV": -0.5}}, "states_at_the_fermi_level_per_eV_per_atom": 0.077, "mean_states_per_eV_per_atom_in_ranges_from_the_fermi_level": {"−1.5 to 0 eV": 0.41, "−0.3 to 0 eV": 0.6, "0 to 0.3 eV": 0.016, "0 to 1.5 eV": 0.24}, "shares_at_the_fermi_level_percent": {"Au 5d": 47, "Si 3p": 26, "the rest": 27}, "states_at_the_fermi_level_per_eV_per_atom_of_its_element": {"Au 5d": 0.045, "Si 3p": 0.098}}, "ground_state": {"method": "r²SCAN", "program": "our DFT code", "energy_above_hull_meV_per_atom": 23, "magnetic_order": "none"}, "notes_on_the_results": {"notes": ["Averaged over about 0.1 eV, the curve that gives the ranges' means has 0.352 at its own Fermi level, so the figures at the Fermi level depend much on how the states are smeared and sampled.", "Within 1.5 eV of the Fermi level the density of states, per eV and atom and averaged over about 0.1 eV, is highest (0.74) at −0.10 eV. It stays above half of that from −0.23 to −0.03 eV. Within 1.5 eV of the Fermi level it is lowest (0.018) at +0.20 eV.", "The remaining notes are on the crystal's structure and ground state.", "The crystal lies 23 meV per atom above another structure of this formula, one from OQMD in space group I-42m.", "The ground state's bands, in r²SCAN, touch or overlap only slightly, and that functional can close a real gap.", "Spin–orbit coupling takes the ground state's density of states at the Fermi level from 0.08 to 0.12 per eV per atom."]}, "run_times": {"this_property": ["Our DFT code, r²SCAN single point with density of states (5 atoms, 9×9×9 k-mesh, 16×16×16 k-mesh for the density of states): 9 s on 4 vCPUs (AMD EPYC)."]}}